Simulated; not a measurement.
{"formula": "LaNi4In", "space_group": "F-43m", "property": "relaxed structure and formation energy", "method": {"name": "r²SCAN", "program": "dft", "known_error": "On alloys and other crystals with few anions or none in our tests, it missed measured formation enthalpies by 0.05 eV per atom and volumes by 1.5% on average. Its competing phases and elements may have used any of our builds. Put on one zero, their energies agreed within 0.13 meV per atom in nine of ten, but about one magnetic run in fifty ended in another state."}, "notes": ["A learned potential took the relaxation's first steps, and DFT finished it. No distortion of lower symmetry was looked for, except any that an order of spins or orbitals brings, so the crystal may be unstable against one.", "The hull is built from a list of measured and predicted phases of these elements, in the same method. Most of those were relaxed by a learned potential and then loosely by DFT, which in a few left the potential's cell as it was.", "In our tests the cohesive energies of 22 transition metals missed by 0.4 eV per atom on average, and a compound carries its elements' errors in proportion.", "The states at the Fermi level are averaged over about 0.1 eV.", "The formation energy is relative to double hcp La, ferromagnetic fcc Ni and tetragonal In."], "values": {"formation_energy_eV_per_atom": -0.261, "energy_above_hull_meV_per_atom": 45, "cohesive_energy_eV_per_atom": 4.42, "band_gap_eV": 0.0, "states_at_fermi_level_per_eV_per_atom": 0.51, "unenhanced_sommerfeld_coefficient_mJ_per_K2_per_mol_of_atoms": 1.2, "density_g_per_cm3": 8.92, "volume_Å3_per_atom": 15.16, "magnetic_order": "none", "dimensions_of_bonding": 3, "is_polar": false, "nearest_neighbours_Å": {"Ni–Ni": 2.49, "La–Ni": 2.96, "Ni–In": 2.96}, "neighbours": {"La": "12 Ni at 2.96 Å and 4 In at 3.09 Å", "Ni": "6 Ni (3 at 2.49 and 3 at 2.56 Å), 3 In at 2.96 Å and 3 La at 2.96 Å [icosahedron]", "In": "12 Ni at 2.96 Å and 4 La at 3.09 Å"}, "lowest_mixture_of_other_formulas": [{"formula": "LaNi5", "space_group": "P6/mmm", "share_of_atoms": 0.5, "formation_energy_eV_per_atom": -0.235, "structure_is_from": "the Materials Project"}, {"formula": "LaNi2In2", "space_group": "C2/m", "share_of_atoms": 0.357, "formation_energy_eV_per_atom": -0.449, "structure_is_from": "Alexandria"}, {"formula": "LaNi9In2", "space_group": "P4/mbm", "share_of_atoms": 0.143, "formation_energy_eV_per_atom": -0.195, "structure_is_from": "the Materials Project"}], "energy_above_that_mixture_meV_per_atom": 45}, "structure": {"cell": {"a": 7.138}, "sites": [["La", "4a", 0, 0, 0], ["Ni", "16e", 0.6231, 0.6231, 0.6231], ["In", "4c", 0.25, 0.25, 0.25]], "relaxed_in": "r²SCAN", "before_relaxation": {"source": "a calculated one from the Alexandria database", "space_group": "F-43m", "cell": {"a": 7.206}, "sites": [["La", "4a", 0, 0, 0], ["Ni", "16e", 0.6235, 0.6235, 0.6235], ["In", "4c", 0.25, 0.25, 0.25]]}}, "notes_on_the_results": {"notes": ["Another structure of this formula, one built by analogy with a form of LaNi₄Al, in space group Cmmm, lies 20 meV per atom below the crystal. That structure has a formation energy of −0.281 eV per atom and 15.8 Å³ per atom, and is listed with 6 atoms in its primitive cell. On its own mesh of k-points, that structure's gap is zero in r²SCAN.", "The relaxed crystal is itself among the listed phases, one built by analogy with a form of NdNi₄In.", "No lower state came from starting with parallel or opposed spins. The first, coarse run had moments, which died in the relaxation."]}, "run_times": {"relaxation_and_ground_state": ["The learned potential PET-OMat, first guess at the structure, which DFT may not use (6 atoms): 6 s on 4 vCPUs (AMD EPYC).", "r²SCAN single point, 13 runs: from 5 s (6 atoms, 7×7×7 k-mesh, light settings) to 43 s (12 atoms, 216 k-points, spin-polarised, light settings) on 4 vCPUs (Intel Xeon), summing to 3.9 min.", "r²SCAN relaxation, 2 runs (6 atoms, 432 k-points, spin-polarised, 4 steps): 22 to 27 s each on 4 vCPUs (Intel Xeon).", "r²SCAN single point with band energies (6 atoms, 8×8×8 k-mesh, bands at 96 k-points): 21 s on 4 vCPUs (Intel Xeon).", "Together these used 21 vCPU-minutes."]}}